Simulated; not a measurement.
{"material": "amorphous Si₀.₆Mg₀.₄O₁.₆ on 4H-SiC", "family": "amorphous insulators on GaN and silicon carbide", "design": {"channel": "4H-SiC", "host": "Si", "guest": "Mg", "share": 0.4, "nitrogen": 0}, "what": "one periodic stack of amorphous Si₀.₆Mg₀.₄O₁.₆ and 4H-SiC(0001), with two interfaces", "formula": "Mg17C120H24O81Si146", "method": "Quenched from the melt with the learned potential PET-MAD, and partly relaxed in r²SCAN with the channel's inner planes held. The barriers use this stack's line-up, HSE06 edges for the channel, and dielectric-dependent PBE0 edges for the vibrating glass. The channel is two mirrored halves, whose backs are capped with hydrogen and face each other across a gap.", "check_against_measurements": {"summary": "Barriers for holes were compared with 18 photoemission values from three groups, mostly of simple oxides on GaN. A change of insulator within one group's values was 0.63 eV off, against 1.03 eV for predicting no change, but among the metal oxides alone it was hardly better than predicting no change. Barriers for electrons failed the same check (1.6 eV off, no better than no change), and oxynitrides, the interface's own dipole and the other properties are unchecked.", "properties": {"barrier for holes": {"bar": "missed, with an error in a change of 0.63 eV, where 0.5 was allowed and predicting no change gives 1.03", "least_change_taken_as_resolved": "0.65 eV"}}, "failed": {"barrier for electrons": "an error in a change of 1.63 eV, against a bar of 0.50 and 1.60 for predicting no change"}}, "known_limit": "Against 12 measured cases on GaN and SiC, ten of this method's conduction edges were within about 0.8 eV, as often high as low. MgO's was about 3 eV too low, and that of an oxide of Al and Ti 1.5 eV too high. So a change in the barrier for electrons between insulators was no better than predicting none.", "caveats": ["By our own rule, a cell is partly crystallised if its cations' strongest Bragg peak is over half a perfect crystal's. Glassy ones have 0.15 to 0.4 of it, and some lie between.", "The hybrid's gaps of these glasses can miss those of real films by about 2 eV either way. Silica's is 9.9 eV against a measured 8.9 (Afanas'ev and Stesmans, 2000), and MgO's barriers on GaN are 2.3 eV for holes and 0.1 for electrons, against a measured 1.2 and 2.8 (Supardan and colleagues, 2019)."], "against_photoemission": "This very pair wasn't compared. In the check's SiO₂ on 4H-SiC, the insulator's conduction edge over the channel's valence edge is 0.13 eV above one group's measured value, and the barrier for holes is 0.88 eV above one group's measured value. This design may miss by another amount.", "quench_ps": 13.8, "partly_crystallised": false, "strongest_bragg_peak_of_the_cations": 0.248, "barriers_ev": {"electrons": 3.192, "holes": 1.674}, "r2scan_gap_at_one_k_point_ev": 2.14, "largest_force_left_ev_angstrom": 0.068, "structure_from_learned_potential": {"lattice_angstrom": [[9.228, 5.328, 0.0], [-9.228, 5.328, 0.0], [0.0, 0.0, 46.101]], "sites_fractional": [["Si", 0.0003, 0.5049, 0.5967], ["Si", 0.1649, 0.8361, 0.5939], ["Si", 0.0011, 0.0042, 0.5922], ["Si", 0.1627, 0.3348, 0.5959], ["Si", 0.3356, 0.6712, 0.5963], ["Si", 0.3326, 0.169, 0.5914], ["Si", 0.4985, 0.5, 0.5937], ["Si", 0.6653, 0.8408, 0.5946], ["Si", 0.4976, 0.002, 0.5916], ["Si", 0.6673, 0.3379, 0.5921], ["Si", 0.8402, 0.678, 0.5963], ["Si", 0.8295, 0.17, 0.5933], ["C", 0.1678, 0.6693, 0.5822], ["C", 0.331, 0.0009, 0.5801], ["C", 0.1666, 0.1717, 0.5803], ["C", 0.3322, 0.5018, 0.5821], ["C", 0.4993, 0.8349, 0.58], ["C", 0.5009, 0.3371, 0.5791], ["C", 0.6676, 0.6716, 0.5834], ["C", 0.8324, 0.0041, 0.5807], ["C", 0.6655, 0.1707, 0.5794], ["C", 0.8348, 0.5072, 0.582], ["C", 0.0005, 0.8367, 0.5794], ["C", 0.9977, 0.3364, 0.5818], ["Si", 0.1668, 0.6668, 0.5405], ["Si", 0.3324, 0.9995, 0.5391], ["Si", 0.1665, 0.1679, 0.5394], ["Si", 0.3327, 0.5001, 0.5403], ["Si", 0.4996, 0.8329, 0.5395], ["Si", 0.5002, 0.3342, 0.5388], ["Si", 0.6671, 0.6677, 0.5404], ["Si", 0.8328, 0.0006, 0.5395], ["Si", 0.6668, 0.1675, 0.5389], ["Si", 0.8342, 0.502, 0.5402], ["Si", 0.9999, 0.8332, 0.5392], ["Si", 0.9997, 0.334, 0.5402], ["C", 0.1667, 0.5, 0.5263], ["C", 0.3333, 0.8333, 0.5263], ["C", 0.1667, 1.0, 0.5263], ["C", 0.3333, 0.3333, 0.5263], ["C", 0.5, 0.6667, 0.5263], ["C", 0.5, 0.1667, 0.5263], ["C", 0.6667, 0.5, 0.5263], ["C", 0.8333, 0.8333, 0.5263], ["C", 0.6667, 1.0, 0.5263], ["C", 0.8333, 0.3333, 0.5263], ["C", 0.0, 0.6667, 0.5263], ["C", 0.0, 0.1667, 0.5263], ["Si", 0.1667, 0.5, 0.4852], ["Si", 0.3333, 0.8333, 0.4852], ["Si", 0.1667, 1.0, 0.4852], ["Si", 0.3333, 0.3333, 0.4852], ["Si", 0.5, 0.6667, 0.4852], ["Si", 0.5, 0.1667, 0.4852], ["Si", 0.6667, 0.5, 0.4852], ["Si", 0.8333, 0.8333, 0.4852], ["Si", 0.6667, 1.0, 0.4852], ["Si", 0.8333, 0.3333, 0.4852], ["Si", 0.0, 0.6667, 0.4852], ["Si", 0.0, 0.1667, 0.4852], ["C", 0.1667, 0.6667, 0.4715], ["C", 0.3333, 0.0, 0.4715], ["C", 0.1667, 0.1667, 0.4715], ["C", 0.3333, 0.5, 0.4715], ["C", 0.5, 0.8333, 0.4715], ["C", 0.5, 0.3333, 0.4715], ["C", 0.6667, 0.6667, 0.4715], ["C", 0.8333, 0.0, 0.4715], ["C", 0.6667, 0.1667, 0.4715], ["C", 0.8333, 0.5, 0.4715], ["C", 0.0, 0.8333, 0.4715], ["C", 0.0, 0.3333, 0.4715], ["Si", 0.1667, 0.6667, 0.4306], ["Si", 0.3333, 0.0, 0.4306], ["Si", 0.1667, 0.1667, 0.4306], ["Si", 0.3333, 0.5, 0.4306], ["Si", 0.5, 0.8333, 0.4306], ["Si", 0.5, 0.3333, 0.4306], ["Si", 0.6667, 0.6667, 0.4306], ["Si", 0.8333, 0.0, 0.4306], ["Si", 0.6667, 0.1667, 0.4306], ["Si", 0.8333, 0.5, 0.4306], ["Si", 0.0, 0.8333, 0.4306], ["Si", 0.0, 0.3333, 0.4306], ["C", 1.0, 0.5, 0.4171], ["C", 0.1667, 0.8333, 0.4171], ["C", 0.0, 0.0, 0.4171], ["C", 0.1667, 0.3333, 0.4171], ["C", 0.3333, 0.6667, 0.4171], ["C", 0.3333, 0.1667, 0.4171], ["C", 0.5, 0.5, 0.4171], ["C", 0.6667, 0.8333, 0.4171], ["C", 0.5, 1.0, 0.4171], ["C", 0.6667, 0.3333, 0.4171], ["C", 0.8333, 0.6667, 0.4171], ["C", 0.8333, 0.1667, 0.4171], ["Si", 1.0, 0.5, 0.376], ["Si", 0.1667, 0.8333, 0.376], ["Si", 0.0, 0.0, 0.376], ["Si", 0.1667, 0.3333, 0.376], ["Si", 0.3333, 0.6667, 0.376], ["Si", 0.3333, 0.1667, 0.376], ["Si", 0.5, 0.5, 0.376], ["Si", 0.6667, 0.8333, 0.376], ["Si", 0.5, 1.0, 0.376], ["Si", 0.6667, 0.3333, 0.376], ["Si", 0.8333, 0.6667, 0.376], ["Si", 0.8333, 0.1667, 0.376], ["C", 0.1667, 0.6667, 0.3623], ["C", 0.3333, 0.0, 0.3623], ["C", 0.1667, 0.1667, 0.3623], ["C", 0.3333, 0.5, 0.3623], ["C", 0.5, 0.8333, 0.3623], ["C", 0.5, 0.3333, 0.3623], ["C", 0.6667, 0.6667, 0.3623], ["C", 0.8333, 0.0, 0.3623], ["C", 0.6667, 0.1667, 0.3623], ["C", 0.8333, 0.5, 0.3623], ["C", 0.0, 0.8333, 0.3623], ["C", 0.0, 0.3333, 0.3623], ["H", 0.1667, 0.6667, 0.3391], ["H", 0.3333, 0.0, 0.3391], ["H", 0.1667, 0.1667, 0.3391], ["H", 0.3333, 0.5, 0.3391], ["H", 0.5, 0.8333, 0.3391], ["H", 0.5, 0.3333, 0.3391], ["H", 0.6667, 0.6667, 0.3391], ["H", 0.8333, 0.0, 0.3391], ["H", 0.6667, 0.1667, 0.3391], ["H", 0.8333, 0.5, 0.3391], ["H", 0.0, 0.8333, 0.3391], ["H", 0.0, 0.3333, 0.3391], ["Si", 0.003, 0.5045, 0.0001], ["Si", 0.172, 0.8415, 0.9981], ["Si", 0.0049, 0.0008, 0.9994], ["Si", 0.1714, 0.3356, 0.9989], ["Si", 0.3323, 0.6708, 0.9977], ["Si", 0.3314, 0.1643, 0.9996], ["Si", 0.4993, 0.5006, 1.0], ["Si", 0.6679, 0.8355, 0.0064], ["Si", 0.5027, 0.0056, 0.998], ["Si", 0.6667, 0.3282, 0.9992], ["Si", 0.8365, 0.6637, 0.0019], ["Si", 0.8311, 0.1696, 0.9987], ["C", 0.1696, 0.6731, 0.0131], ["C", 0.3364, 0.0019, 0.0136], ["C", 0.1671, 0.1677, 0.0139], ["C", 0.3363, 0.5052, 0.013], ["C", 0.5007, 0.8357, 0.0125], ["C", 0.5008, 0.3339, 0.0123], ["C", 0.6682, 0.6674, 0.0135], ["C", 0.8366, 0.0029, 0.012], ["C", 0.667, 0.1662, 0.0142], ["C", 0.8321, 0.4963, 0.0142], ["C", 0.0016, 0.8332, 0.0133], ["C", 0.0017, 0.3339, 0.0125], ["Si", 0.1673, 0.6682, 0.0541], ["Si", 0.3338, 0.0003, 0.0543], ["Si", 0.1669, 0.1669, 0.0545], ["Si", 0.3333, 0.5007, 0.0542], ["Si", 0.4991, 0.8336, 0.0547], ["Si", 0.4997, 0.3328, 0.0541], ["Si", 0.6664, 0.6662, 0.0554], ["Si", 0.8347, 0.0015, 0.0548], ["Si", 0.6665, 0.1671, 0.0546], ["Si", 0.8332, 0.4987, 0.0548], ["Si", 0.0015, 0.8334, 0.0545], ["Si", 0.0002, 0.3335, 0.0539], ["C", 0.1667, 0.5, 0.0682], ["C", 0.3333, 0.8333, 0.0682], ["C", 0.1667, 1.0, 0.0682], ["C", 0.3333, 0.3333, 0.0682], ["C", 0.5, 0.6667, 0.0682], ["C", 0.5, 0.1667, 0.0682], ["C", 0.6667, 0.5, 0.0682], ["C", 0.8333, 0.8333, 0.0682], ["C", 0.6667, 1.0, 0.0682], ["C", 0.8333, 0.3333, 0.0682], ["C", 0.0, 0.6667, 0.0682], ["C", 0.0, 0.1667, 0.0682], ["Si", 0.1667, 0.5, 0.1092], ["Si", 0.3333, 0.8333, 0.1092], ["Si", 0.1667, 1.0, 0.1092], ["Si", 0.3333, 0.3333, 0.1092], ["Si", 0.5, 0.6667, 0.1092], ["Si", 0.5, 0.1667, 0.1092], ["Si", 0.6667, 0.5, 0.1092], ["Si", 0.8333, 0.8333, 0.1092], ["Si", 0.6667, 1.0, 0.1092], ["Si", 0.8333, 0.3333, 0.1092], ["Si", 0.0, 0.6667, 0.1092], ["Si", 0.0, 0.1667, 0.1092], ["C", 0.1667, 0.6667, 0.1229], ["C", 0.3333, 0.0, 0.1229], ["C", 0.1667, 0.1667, 0.1229], ["C", 0.3333, 0.5, 0.1229], ["C", 0.5, 0.8333, 0.1229], ["C", 0.5, 0.3333, 0.1229], ["C", 0.6667, 0.6667, 0.1229], ["C", 0.8333, 0.0, 0.1229], ["C", 0.6667, 0.1667, 0.1229], ["C", 0.8333, 0.5, 0.1229], ["C", 0.0, 0.8333, 0.1229], ["C", 0.0, 0.3333, 0.1229], ["Si", 0.1667, 0.6667, 0.1639], ["Si", 0.3333, 0.0, 0.1639], ["Si", 0.1667, 0.1667, 0.1639], ["Si", 0.3333, 0.5, 0.1639], ["Si", 0.5, 0.8333, 0.1639], ["Si", 0.5, 0.3333, 0.1639], ["Si", 0.6667, 0.6667, 0.1639], ["Si", 0.8333, 0.0, 0.1639], ["Si", 0.6667, 0.1667, 0.1639], ["Si", 0.8333, 0.5, 0.1639], ["Si", 0.0, 0.8333, 0.1639], ["Si", 0.0, 0.3333, 0.1639], ["C", 1.0, 0.5, 0.1774], ["C", 0.1667, 0.8333, 0.1774], ["C", 0.0, 0.0, 0.1774], ["C", 0.1667, 0.3333, 0.1774], ["C", 0.3333, 0.6667, 0.1774], ["C", 0.3333, 0.1667, 0.1774], ["C", 0.5, 0.5, 0.1774], ["C", 0.6667, 0.8333, 0.1774], ["C", 0.5, 1.0, 0.1774], ["C", 0.6667, 0.3333, 0.1774], ["C", 0.8333, 0.6667, 0.1774], ["C", 0.8333, 0.1667, 0.1774], ["Si", 1.0, 0.5, 0.2185], ["Si", 0.1667, 0.8333, 0.2185], ["Si", 0.0, 0.0, 0.2185], ["Si", 0.1667, 0.3333, 0.2185], ["Si", 0.3333, 0.6667, 0.2185], ["Si", 0.3333, 0.1667, 0.2185], ["Si", 0.5, 0.5, 0.2185], ["Si", 0.6667, 0.8333, 0.2185], ["Si", 0.5, 1.0, 0.2185], ["Si", 0.6667, 0.3333, 0.2185], ["Si", 0.8333, 0.6667, 0.2185], ["Si", 0.8333, 0.1667, 0.2185], ["C", 0.1667, 0.6667, 0.2321], ["C", 0.3333, 0.0, 0.2321], ["C", 0.1667, 0.1667, 0.2321], ["C", 0.3333, 0.5, 0.2321], ["C", 0.5, 0.8333, 0.2321], ["C", 0.5, 0.3333, 0.2321], ["C", 0.6667, 0.6667, 0.2321], ["C", 0.8333, 0.0, 0.2321], ["C", 0.6667, 0.1667, 0.2321], ["C", 0.8333, 0.5, 0.2321], ["C", 0.0, 0.8333, 0.2321], ["C", 0.0, 0.3333, 0.2321], ["H", 0.1667, 0.6667, 0.2554], ["H", 0.3333, 0.0, 0.2554], ["H", 0.1667, 0.1667, 0.2554], ["H", 0.3333, 0.5, 0.2554], ["H", 0.5, 0.8333, 0.2554], ["H", 0.5, 0.3333, 0.2554], ["H", 0.6667, 0.6667, 0.2554], ["H", 0.8333, 0.0, 0.2554], ["H", 0.6667, 0.1667, 0.2554], ["H", 0.8333, 0.5, 0.2554], ["H", 0.0, 0.8333, 0.2554], ["H", 0.0, 0.3333, 0.2554], ["O", 0.939, 0.7942, 0.8167], ["O", 0.9921, 0.5024, 0.6315], ["Si", 0.345, 0.5876, 0.8322], ["O", 0.9659, 0.321, 0.8096], ["O", 0.062, 0.9257, 0.6759], ["Si", 0.3149, 0.196, 0.745], ["Si", 0.9057, 0.9257, 0.8227], ["O", 0.0557, 0.8753, 0.9167], ["O", 0.1685, 0.2168, 0.6797], ["O", 0.3549, 0.1135, 0.7682], ["Si", 0.6796, 0.8425, 0.9137], ["O", 0.7824, 0.1252, 0.7526], ["O", 0.5206, 0.8095, 0.9143], ["O", 0.1941, 0.1315, 0.9202], ["Si", 0.6489, 0.0077, 0.6423], ["Si", 0.2427, 0.4012, 0.8835], ["Mg", 0.0474, 0.0588, 0.8903], ["Mg", 0.8943, 0.1878, 0.7154], ["O", 0.8076, 0.1596, 0.9637], ["O", 0.1499, 0.3282, 0.6308], ["O", 0.3507, 0.6784, 0.6312], ["O", 0.0668, 0.7839, 0.863], ["O", 0.9756, 0.066, 0.8023], ["O", 0.313, 0.1537, 0.9645], ["O", 0.5327, 0.0063, 0.7268], ["O", 0.9425, 0.9915, 0.855], ["Mg", 0.4008, 0.8669, 0.9325], ["O", 0.4697, 0.7605, 0.691], ["Si", 0.6761, 0.6115, 0.9466], ["O", 0.9888, 0.7051, 0.7126], ["O", 0.7829, 0.4228, 0.7963], ["O", 0.4055, 0.5828, 0.7598], ["Si", 0.0198, 0.8675, 0.6435], ["O", 0.6359, 0.2629, 0.7541], ["Mg", 0.3731, 0.5821, 0.7173], ["O", 0.0064, 0.9971, 0.6273], ["Si", 0.1295, 0.335, 0.6665], ["O", 0.6685, 0.3104, 0.9634], ["O", 0.6616, 0.867, 0.6308], ["Si", 0.8541, 0.5544, 0.7199], ["O", 0.968, 0.2967, 0.6765], ["Mg", 0.9612, 0.195, 0.7761], ["O", 0.455, 0.3137, 0.7265], ["Si", 0.9269, 0.6771, 0.8412], ["Mg", 0.6147, 0.5476, 0.881], ["Mg", 0.1628, 0.505, 0.9453], ["O", 0.2626, 0.8449, 0.7636], ["O", 0.7269, 0.8469, 0.8229], ["O", 0.811, 0.0122, 0.908], ["O", 0.3079, 0.9681, 0.8181], ["O", 0.4002, 0.4367, 0.8962], ["Si", 0.355, 0.9805, 0.7857], ["O", 0.7946, 0.1552, 0.6295], ["O", 0.6937, 0.5353, 0.9189], ["Si", 0.0591, 0.4748, 0.7404], ["Si", 0.6237, 0.1037, 0.7553], ["O", 0.1478, 0.4199, 0.9087], ["O", 0.3256, 0.6812, 0.9628], ["O", 0.4851, 0.2926, 0.6737], ["O", 0.8159, 0.6368, 0.9666], ["Mg", 0.3245, 0.3202, 0.9367], ["O", 0.1937, 0.353, 0.9642], ["O", 0.0518, 0.5327, 0.7737], ["O", 0.8415, 0.3462, 0.9231], ["O", 0.8709, 0.7168, 0.6318], ["Mg", 0.2825, 0.6794, 0.7737], ["Si", 0.7367, 0.0905, 0.8879], ["Mg", 0.9752, 0.4146, 0.8915], ["Si", 0.4835, 0.9175, 0.697], ["O", 0.7618, 0.5461, 0.7485], ["O", 0.5195, 0.5094, 0.9636], ["O", 0.353, 0.1841, 0.6266], ["O", 0.9991, 0.5815, 0.828], ["O", 0.2714, 0.2984, 0.7635], ["O", 0.0558, 0.3238, 0.7415], ["Si", 0.0791, 0.0605, 0.6968], ["Si", 0.6473, 0.8223, 0.8537], ["O", 0.3097, 0.7001, 0.8166], ["O", 0.514, 0.5396, 0.6945], ["O", 0.6341, 0.11, 0.9128], ["O", 0.7741, 0.5807, 0.8556], ["O", 0.3427, 0.4649, 0.8108], ["O", 0.6376, 0.9651, 0.8634], ["Si", 0.7206, 0.2145, 0.9417], ["O", 0.1941, 0.07, 0.7229], ["O", 0.5091, 0.0032, 0.6269], ["O", 0.1801, 0.8749, 0.9626], ["O", 0.0235, 0.6106, 0.9066], ["Mg", 0.8749, 0.5299, 0.9366], ["O", 0.4982, 0.4745, 0.6303], ["Si", 0.947, 0.4583, 0.8031], ["O", 0.0162, 0.9973, 0.9644], ["Mg", 0.8466, 0.3533, 0.6555], ["O", 0.8614, 0.2272, 0.8707], ["O", 0.2497, 0.4989, 0.6763], ["O", 0.3186, 0.8782, 0.6893], ["Mg", 0.1851, 0.8397, 0.7244], ["O", 0.6501, 0.3344, 0.6287], ["O", 0.0073, 0.517, 0.9656], ["Mg", 0.2476, 0.6883, 0.6678], ["Si", 0.5485, 0.4125, 0.6997], ["O", 0.5102, 0.0121, 0.9634], ["O", 0.5414, 0.4337, 0.7822], ["O", 0.6994, 0.7676, 0.8833], ["Mg", 0.4622, 0.6169, 0.6605], ["O", 0.1506, 0.8444, 0.6296], ["O", 0.7124, 0.7768, 0.9428], ["O", 0.2052, 0.6116, 0.728], ["O", 0.9114, 0.4362, 0.7224], ["Mg", 0.9918, 0.1993, 0.8407], ["Si", 0.1078, 0.7787, 0.8977], ["Si", 0.4945, 0.32, 0.6404], ["O", 0.9291, 0.0329, 0.7079], ["Mg", 0.2695, 0.8289, 0.8466], ["O", 0.4995, 0.6703, 0.8486], ["Si", 0.3974, 0.4505, 0.7787], ["Si", 0.1506, 0.0038, 0.9445], ["O", 0.5263, 0.0167, 0.783], ["Si", 0.6738, 0.412, 0.7709], ["O", 0.2327, 0.5091, 0.8584], ["O", 0.7239, 0.4707, 0.6951], ["O", 0.6285, 0.0294, 0.6759], ["O", 0.281, 0.8474, 0.8955], ["O", 0.1506, 0.2457, 0.8683]]}, "structure_after_r2scan": {"lattice_angstrom": [[9.228, 5.328, 0.0], [-9.228, 5.328, 0.0], [0.0, 0.0, 46.101]], "sites_fractional": [["Si", 0.0021, 0.5043, 0.5972], ["Si", 0.1643, 0.834, 0.594], ["Si", 0.0008, 0.0017, 0.5927], ["Si", 0.1613, 0.3314, 0.5962], ["Si", 0.3367, 0.6688, 0.5962], ["Si", 0.3316, 0.1666, 0.5916], ["Si", 0.4973, 0.4967, 0.5945], ["Si", 0.6647, 0.8383, 0.5948], ["Si", 0.4966, 0.9996, 0.5919], ["Si", 0.666, 0.3351, 0.5925], ["Si", 0.8386, 0.6752, 0.5964], ["Si", 0.8278, 0.1666, 0.5939], ["C", 0.1682, 0.6679, 0.5822], ["C", 0.3302, 0.9989, 0.5801], ["C", 0.1656, 0.1693, 0.5804], ["C", 0.3313, 0.4985, 0.5823], ["C", 0.4991, 0.8334, 0.5799], ["C", 0.5004, 0.3351, 0.5792], ["C", 0.666, 0.6686, 0.5836], ["C", 0.8327, 0.0022, 0.5809], ["C", 0.6647, 0.1687, 0.5795], ["C", 0.8348, 0.5046, 0.5826], ["C", 0.9996, 0.8346, 0.5795], ["C", 0.9965, 0.3345, 0.5823], ["Si", 0.1669, 0.6666, 0.5406], ["Si", 0.3323, 0.999, 0.5393], ["Si", 0.1664, 0.1675, 0.5396], ["Si", 0.3327, 0.4995, 0.5406], ["Si", 0.4995, 0.8326, 0.5396], ["Si", 0.5002, 0.334, 0.539], ["Si", 0.6666, 0.6671, 0.5407], ["Si", 0.833, 0.0005, 0.5398], ["Si", 0.6666, 0.1673, 0.5391], ["Si", 0.8343, 0.5015, 0.5405], ["Si", 0.9998, 0.8329, 0.5394], ["Si", 0.9993, 0.3336, 0.5405], ["C", 0.1667, 0.5, 0.5263], ["C", 0.3333, 0.8333, 0.5263], ["C", 0.1667, 1.0, 0.5263], ["C", 0.3333, 0.3333, 0.5263], ["C", 0.5, 0.6667, 0.5263], ["C", 0.5, 0.1667, 0.5263], ["C", 0.6667, 0.5, 0.5263], ["C", 0.8333, 0.8333, 0.5263], ["C", 0.6667, 1.0, 0.5263], ["C", 0.8333, 0.3333, 0.5263], ["C", 0.0, 0.6667, 0.5263], ["C", 0.0, 0.1667, 0.5263], ["Si", 0.1667, 0.5, 0.4852], ["Si", 0.3333, 0.8333, 0.4852], ["Si", 0.1667, 1.0, 0.4852], ["Si", 0.3333, 0.3333, 0.4852], ["Si", 0.5, 0.6667, 0.4852], ["Si", 0.5, 0.1667, 0.4852], ["Si", 0.6667, 0.5, 0.4852], ["Si", 0.8333, 0.8333, 0.4852], ["Si", 0.6667, 1.0, 0.4852], ["Si", 0.8333, 0.3333, 0.4852], ["Si", 0.0, 0.6667, 0.4852], ["Si", 0.0, 0.1667, 0.4852], ["C", 0.1667, 0.6667, 0.4715], ["C", 0.3333, 0.0, 0.4715], ["C", 0.1667, 0.1667, 0.4715], ["C", 0.3333, 0.5, 0.4715], ["C", 0.5, 0.8333, 0.4715], ["C", 0.5, 0.3333, 0.4715], ["C", 0.6667, 0.6667, 0.4715], ["C", 0.8333, 0.0, 0.4715], ["C", 0.6667, 0.1667, 0.4715], ["C", 0.8333, 0.5, 0.4715], ["C", 0.0, 0.8333, 0.4715], ["C", 0.0, 0.3333, 0.4715], ["Si", 0.1667, 0.6667, 0.4306], ["Si", 0.3333, 0.0, 0.4306], ["Si", 0.1667, 0.1667, 0.4306], ["Si", 0.3333, 0.5, 0.4306], ["Si", 0.5, 0.8333, 0.4306], ["Si", 0.5, 0.3333, 0.4306], ["Si", 0.6667, 0.6667, 0.4306], ["Si", 0.8333, 0.0, 0.4306], ["Si", 0.6667, 0.1667, 0.4306], ["Si", 0.8333, 0.5, 0.4306], ["Si", 0.0, 0.8333, 0.4306], ["Si", 0.0, 0.3333, 0.4306], ["C", 1.0, 0.5, 0.4171], ["C", 0.1667, 0.8333, 0.4171], ["C", 0.0, 0.0, 0.4171], ["C", 0.1667, 0.3333, 0.4171], ["C", 0.3333, 0.6667, 0.4171], ["C", 0.3333, 0.1667, 0.4171], ["C", 0.5, 0.5, 0.4171], ["C", 0.6667, 0.8333, 0.4171], ["C", 0.5, 1.0, 0.4171], ["C", 0.6667, 0.3333, 0.4171], ["C", 0.8333, 0.6667, 0.4171], ["C", 0.8333, 0.1667, 0.4171], ["Si", 1.0, 0.5, 0.376], ["Si", 0.1667, 0.8333, 0.376], ["Si", 0.0, 0.0, 0.376], ["Si", 0.1667, 0.3333, 0.376], ["Si", 0.3333, 0.6667, 0.376], ["Si", 0.3333, 0.1667, 0.376], ["Si", 0.5, 0.5, 0.376], ["Si", 0.6667, 0.8333, 0.376], ["Si", 0.5, 1.0, 0.376], ["Si", 0.6667, 0.3333, 0.376], ["Si", 0.8333, 0.6667, 0.376], ["Si", 0.8333, 0.1667, 0.376], ["C", 0.1667, 0.6667, 0.3623], ["C", 0.3333, 0.0, 0.3623], ["C", 0.1667, 0.1667, 0.3623], ["C", 0.3333, 0.5, 0.3623], ["C", 0.5, 0.8333, 0.3623], ["C", 0.5, 0.3333, 0.3623], ["C", 0.6667, 0.6667, 0.3623], ["C", 0.8333, 0.0, 0.3623], ["C", 0.6667, 0.1667, 0.3623], ["C", 0.8333, 0.5, 0.3623], ["C", 0.0, 0.8333, 0.3623], ["C", 0.0, 0.3333, 0.3623], ["H", 0.1667, 0.6667, 0.3391], ["H", 0.3333, 0.0, 0.3391], ["H", 0.1667, 0.1667, 0.3391], ["H", 0.3333, 0.5, 0.3391], ["H", 0.5, 0.8333, 0.3391], ["H", 0.5, 0.3333, 0.3391], ["H", 0.6667, 0.6667, 0.3391], ["H", 0.8333, 0.0, 0.3391], ["H", 0.6667, 0.1667, 0.3391], ["H", 0.8333, 0.5, 0.3391], ["H", 0.0, 0.8333, 0.3391], ["H", 0.0, 0.3333, 0.3391], ["Si", 0.0004, 0.4982, 0.0002], ["Si", 0.1704, 0.8363, 0.9988], ["Si", 0.0037, 0.9967, 0.9996], ["Si", 0.1698, 0.3324, 0.999], ["Si", 0.3302, 0.6669, 0.9976], ["Si", 0.331, 0.1626, 0.9996], ["Si", 0.4976, 0.4967, 0.0007], ["Si", 0.6681, 0.8322, 0.0056], ["Si", 0.5046, 0.0056, 0.9985], ["Si", 0.6658, 0.3259, 0.0001], ["Si", 0.8352, 0.6592, 0.0021], ["Si", 0.8301, 0.1648, 0.9992], ["C", 0.1673, 0.6684, 0.0132], ["C", 0.3365, 0.9992, 0.0134], ["C", 0.1659, 0.1646, 0.0139], ["C", 0.3348, 0.5023, 0.0132], ["C", 0.5006, 0.8337, 0.0118], ["C", 0.4999, 0.3312, 0.0131], ["C", 0.6675, 0.6648, 0.0138], ["C", 0.8362, 0.9992, 0.0125], ["C", 0.6671, 0.1641, 0.0148], ["C", 0.8319, 0.4936, 0.0147], ["C", 0.0005, 0.8295, 0.0135], ["C", 0.0003, 0.3296, 0.0129], ["Si", 0.1667, 0.6671, 0.054], ["Si", 0.3342, 1.0, 0.0541], ["Si", 0.1666, 0.1664, 0.0543], ["Si", 0.3329, 0.5002, 0.0541], ["Si", 0.4993, 0.8334, 0.0544], ["Si", 0.4993, 0.3322, 0.0542], ["Si", 0.6665, 0.6661, 0.0554], ["Si", 0.8345, 0.0006, 0.0548], ["Si", 0.6665, 0.1667, 0.0548], ["Si", 0.8333, 0.4982, 0.0549], ["Si", 0.001, 0.8326, 0.0544], ["Si", 0.9998, 0.3325, 0.0539], ["C", 0.1667, 0.5, 0.0682], ["C", 0.3333, 0.8333, 0.0682], ["C", 0.1667, 1.0, 0.0682], ["C", 0.3333, 0.3333, 0.0682], ["C", 0.5, 0.6667, 0.0682], ["C", 0.5, 0.1667, 0.0682], ["C", 0.6667, 0.5, 0.0682], ["C", 0.8333, 0.8333, 0.0682], ["C", 0.6667, 1.0, 0.0682], ["C", 0.8333, 0.3333, 0.0682], ["C", 0.0, 0.6667, 0.0682], ["C", 0.0, 0.1667, 0.0682], ["Si", 0.1667, 0.5, 0.1092], ["Si", 0.3333, 0.8333, 0.1092], ["Si", 0.1667, 1.0, 0.1092], ["Si", 0.3333, 0.3333, 0.1092], ["Si", 0.5, 0.6667, 0.1092], ["Si", 0.5, 0.1667, 0.1092], ["Si", 0.6667, 0.5, 0.1092], ["Si", 0.8333, 0.8333, 0.1092], ["Si", 0.6667, 1.0, 0.1092], ["Si", 0.8333, 0.3333, 0.1092], ["Si", 0.0, 0.6667, 0.1092], ["Si", 0.0, 0.1667, 0.1092], ["C", 0.1667, 0.6667, 0.1229], ["C", 0.3333, 0.0, 0.1229], ["C", 0.1667, 0.1667, 0.1229], ["C", 0.3333, 0.5, 0.1229], ["C", 0.5, 0.8333, 0.1229], ["C", 0.5, 0.3333, 0.1229], ["C", 0.6667, 0.6667, 0.1229], ["C", 0.8333, 0.0, 0.1229], ["C", 0.6667, 0.1667, 0.1229], ["C", 0.8333, 0.5, 0.1229], ["C", 0.0, 0.8333, 0.1229], ["C", 0.0, 0.3333, 0.1229], ["Si", 0.1667, 0.6667, 0.1639], ["Si", 0.3333, 0.0, 0.1639], ["Si", 0.1667, 0.1667, 0.1639], ["Si", 0.3333, 0.5, 0.1639], ["Si", 0.5, 0.8333, 0.1639], ["Si", 0.5, 0.3333, 0.1639], ["Si", 0.6667, 0.6667, 0.1639], ["Si", 0.8333, 0.0, 0.1639], ["Si", 0.6667, 0.1667, 0.1639], ["Si", 0.8333, 0.5, 0.1639], ["Si", 0.0, 0.8333, 0.1639], ["Si", 0.0, 0.3333, 0.1639], ["C", 1.0, 0.5, 0.1774], ["C", 0.1667, 0.8333, 0.1774], ["C", 0.0, 0.0, 0.1774], ["C", 0.1667, 0.3333, 0.1774], ["C", 0.3333, 0.6667, 0.1774], ["C", 0.3333, 0.1667, 0.1774], ["C", 0.5, 0.5, 0.1774], ["C", 0.6667, 0.8333, 0.1774], ["C", 0.5, 1.0, 0.1774], ["C", 0.6667, 0.3333, 0.1774], ["C", 0.8333, 0.6667, 0.1774], ["C", 0.8333, 0.1667, 0.1774], ["Si", 1.0, 0.5, 0.2185], ["Si", 0.1667, 0.8333, 0.2185], ["Si", 0.0, 0.0, 0.2185], ["Si", 0.1667, 0.3333, 0.2185], ["Si", 0.3333, 0.6667, 0.2185], ["Si", 0.3333, 0.1667, 0.2185], ["Si", 0.5, 0.5, 0.2185], ["Si", 0.6667, 0.8333, 0.2185], ["Si", 0.5, 1.0, 0.2185], ["Si", 0.6667, 0.3333, 0.2185], ["Si", 0.8333, 0.6667, 0.2185], ["Si", 0.8333, 0.1667, 0.2185], ["C", 0.1667, 0.6667, 0.2321], ["C", 0.3333, 0.0, 0.2321], ["C", 0.1667, 0.1667, 0.2321], ["C", 0.3333, 0.5, 0.2321], ["C", 0.5, 0.8333, 0.2321], ["C", 0.5, 0.3333, 0.2321], ["C", 0.6667, 0.6667, 0.2321], ["C", 0.8333, 0.0, 0.2321], ["C", 0.6667, 0.1667, 0.2321], ["C", 0.8333, 0.5, 0.2321], ["C", 0.0, 0.8333, 0.2321], ["C", 0.0, 0.3333, 0.2321], ["H", 0.1667, 0.6667, 0.2554], ["H", 0.3333, 0.0, 0.2554], ["H", 0.1667, 0.1667, 0.2554], ["H", 0.3333, 0.5, 0.2554], ["H", 0.5, 0.8333, 0.2554], ["H", 0.5, 0.3333, 0.2554], ["H", 0.6667, 0.6667, 0.2554], ["H", 0.8333, 0.0, 0.2554], ["H", 0.6667, 0.1667, 0.2554], ["H", 0.8333, 0.5, 0.2554], ["H", 0.0, 0.8333, 0.2554], ["H", 0.0, 0.3333, 0.2554], ["O", 0.9231, 0.7504, 0.8183], ["O", 0.003, 0.5076, 0.6327], ["Si", 0.3375, 0.5578, 0.835], ["O", 0.9405, 0.2732, 0.8105], ["O", 0.0548, 0.912, 0.6765], ["Si", 0.3017, 0.1709, 0.7462], ["Si", 0.8883, 0.8822, 0.8231], ["O", 0.039, 0.8436, 0.9177], ["O", 0.1591, 0.2048, 0.6798], ["O", 0.3347, 0.0782, 0.7684], ["Si", 0.6709, 0.8185, 0.9147], ["O", 0.7604, 0.0905, 0.7515], ["O", 0.5085, 0.7746, 0.916], ["O", 0.1855, 0.1026, 0.9199], ["Si", 0.6444, 0.0005, 0.6427], ["Si", 0.2204, 0.3665, 0.8846], ["Mg", 0.0388, 0.0246, 0.8897], ["Mg", 0.8795, 0.1693, 0.7153], ["O", 0.7989, 0.1431, 0.9646], ["O", 0.1436, 0.3193, 0.631], ["O", 0.3505, 0.6718, 0.6311], ["O", 0.0515, 0.7456, 0.8647], ["O", 0.9532, 0.0185, 0.8017], ["O", 0.3135, 0.1507, 0.9649], ["O", 0.5063, 0.9836, 0.7263], ["O", 0.9268, 0.9532, 0.8551], ["Mg", 0.4074, 0.8629, 0.9307], ["O", 0.4892, 0.7456, 0.6961], ["Si", 0.6707, 0.5978, 0.9476], ["O", 0.9819, 0.6663, 0.7112], ["O", 0.7692, 0.388, 0.7981], ["O", 0.4023, 0.5598, 0.7627], ["Si", 0.016, 0.8599, 0.644], ["O", 0.6232, 0.237, 0.7548], ["Mg", 0.3745, 0.5673, 0.7203], ["O", 0.0068, 0.9914, 0.6277], ["Si", 0.122, 0.3242, 0.6668], ["O", 0.6665, 0.3043, 0.9647], ["O", 0.661, 0.8642, 0.6306], ["Si", 0.845, 0.5219, 0.7215], ["O", 0.9605, 0.2882, 0.6766], ["Mg", 0.9327, 0.1471, 0.7763], ["O", 0.4444, 0.2861, 0.7278], ["Si", 0.9108, 0.6354, 0.8434], ["Mg", 0.5944, 0.5153, 0.8822], ["Mg", 0.1586, 0.4997, 0.9439], ["O", 0.2493, 0.8076, 0.7658], ["O", 0.7093, 0.8028, 0.8242], ["O", 0.7962, 0.9887, 0.9088], ["O", 0.2955, 0.9388, 0.8192], ["O", 0.3778, 0.4026, 0.8976], ["Si", 0.34, 0.9496, 0.7865], ["O", 0.7901, 0.1509, 0.6301], ["O", 0.6794, 0.5147, 0.9202], ["Si", 0.0482, 0.4388, 0.744], ["Si", 0.6043, 0.0751, 0.7549], ["O", 0.1243, 0.3844, 0.9097], ["O", 0.32, 0.6777, 0.9629], ["O", 0.4782, 0.2723, 0.6739], ["O", 0.8108, 0.6224, 0.9671], ["Mg", 0.3077, 0.2958, 0.9372], ["O", 0.1908, 0.3486, 0.9645], ["O", 0.0421, 0.4957, 0.7774], ["O", 0.8054, 0.3048, 0.9231], ["O", 0.8679, 0.7103, 0.632], ["Mg", 0.276, 0.6479, 0.7775], ["Si", 0.7166, 0.0595, 0.8884], ["Mg", 0.949, 0.3769, 0.8932], ["Si", 0.4741, 0.8878, 0.6972], ["O", 0.76, 0.5223, 0.7506], ["O", 0.5156, 0.5029, 0.9648], ["O", 0.3515, 0.1789, 0.6266], ["O", 0.9802, 0.5343, 0.8317], ["O", 0.2662, 0.2753, 0.766], ["O", 0.0409, 0.2863, 0.7437], ["Si", 0.0687, 0.0476, 0.6972], ["Si", 0.6366, 0.7879, 0.8555], ["O", 0.3084, 0.6761, 0.82], ["O", 0.4982, 0.5094, 0.6957], ["O", 0.6063, 0.0684, 0.9131], ["O", 0.7589, 0.5438, 0.8582], ["O", 0.3355, 0.4375, 0.8131], ["O", 0.6219, 0.9291, 0.8641], ["Si", 0.6876, 0.1757, 0.9439], ["O", 0.1766, 0.0607, 0.7239], ["O", 0.5069, 0.9996, 0.6272], ["O", 0.1783, 0.866, 0.9633], ["O", 0.0106, 0.5778, 0.9096], ["Mg", 0.8487, 0.4891, 0.9383], ["O", 0.4955, 0.4673, 0.6311], ["Si", 0.9298, 0.4163, 0.8055], ["O", 0.011, 0.9845, 0.9646], ["Mg", 0.844, 0.3491, 0.6552], ["O", 0.8394, 0.1948, 0.8708], ["O", 0.2388, 0.4902, 0.676], ["O", 0.305, 0.8275, 0.6882], ["Mg", 0.1797, 0.7687, 0.7255], ["O", 0.6496, 0.3315, 0.6292], ["O", 0.9991, 0.4994, 0.9657], ["Mg", 0.2036, 0.6558, 0.6602], ["Si", 0.5361, 0.3849, 0.701], ["O", 0.5221, 0.0231, 0.9629], ["O", 0.5358, 0.4085, 0.7842], ["O", 0.6941, 0.7413, 0.8853], ["Mg", 0.4517, 0.6044, 0.6634], ["O", 0.1472, 0.8362, 0.6298], ["O", 0.7106, 0.7651, 0.9447], ["O", 0.1947, 0.5781, 0.7322], ["O", 0.9, 0.4027, 0.7262], ["Mg", 0.9683, 0.1578, 0.8414], ["Si", 0.0922, 0.7444, 0.8995], ["Si", 0.4917, 0.3128, 0.6411], ["O", 0.9142, 0.0165, 0.7059], ["Mg", 0.2605, 0.8025, 0.8483], ["O", 0.4894, 0.6315, 0.8526], ["Si", 0.392, 0.4253, 0.781], ["Si", 0.1349, 0.9766, 0.9442], ["O", 0.5121, 0.9894, 0.7831], ["Si", 0.6658, 0.3851, 0.7723], ["O", 0.2185, 0.4785, 0.8599], ["O", 0.712, 0.4392, 0.6975], ["O", 0.6166, 0.0084, 0.6764], ["O", 0.2665, 0.8193, 0.8973], ["O", 0.1288, 0.2118, 0.8691]]}, "definitions": "The barrier for holes is the channel's valence edge less the insulator's, and that for electrons is the insulator's conduction edge less the channel's. By our own rule, the glass's valence edge passes over one filled level for every 20 anions, which in oxides usually puts it 0.2 to 0.7 eV under the highest, and with nitrogen can put it further. Its conduction edge passes over up to as many empty levels that are spread over fewer than ten atoms.", "run_times": ["r²SCAN and HSE06 on the channel's crystal (8 atoms): 8 s on 16 vCPUs (Intel Xeon).", "melt, quench and vibrations of the glass with PET-MAD, 6 runs (117 atoms): 1,470 to 2,475 s each on 4 vCPUs (AMD EPYC, Intel Xeon).", "r²SCAN relaxation of the glass in the DFT code, 6 runs (117 atoms): 83 to 596 s each on 16 vCPUs (AMD EPYC, Intel Xeon).", "levels of the glass in the DFT code, once with HSE06 and twice with dielectric-dependent PBE0, 6 runs (117 atoms): 192 to 571 s each on 16 vCPUs (AMD EPYC, Intel Xeon).", "melt and quench of the insulator on the channel with PET-MAD, 10 runs (292 atoms): 843 to 2,127 s each on 16 vCPUs (AMD EPYC, Intel Xeon).", "r²SCAN relaxation of the stack in the DFT code, 10 runs (388 atoms): 171 to 499 s each on 16 vCPUs (Intel Xeon)."]}